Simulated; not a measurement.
{"material": "amorphous AlN", "defect": "interstitial Al", "method": "These results are calculated by density functional theory, in the hybrid HSE06 unless a key names another functional. The film is modelled by 6 periodic cells, with no surface, which were chosen from 12 for a low energy and a wide gap. First the learned potential PET-MAD-S 1.6 quenched them from the melt at about 100 K/ps, with springs to keep hot anions from pairing. r²SCAN then aged each by keeping whichever of over 100 local disturbances lowered it, and r²SCAN+rVV10 relaxed it to zero stress. Plain r²SCAN then relaxed its atoms once more. Each site is a random hollow of a cell. The film only relaxes about the defect, and isn't melted or annealed with it. The search can move the defect by a bond or more, and to another place at each charge. Our plane-wave PAW DFT code relaxed each charge at fixed volume and spin, first in r²SCAN (500 eV) from distorted starts and from the neighbouring charges' structures, and then in HSE06 (450 eV) from the best of those, at the k-point (¼, ¼, ¼), with Γ too for the band edges. Spin–orbit coupling and zero-point motion are left out. Charged cells have Kumagai and Oba's correction, and vertical levels that of Gake et al., both in our own code, with the film's dielectric constants from perturbation theory in r²SCAN, at Γ in one to three of its cells.", "known_error": "In our tests, mostly on vacancies, H and main-group guests in oxides and nitrides, a site's thermodynamic level in HSE06 moved by 0.05 eV in VASP at the same structures (root mean square), by 0.2 in a cell four times as large, and by 0.2 with 60% more starts, which moved a mean of six sites by 0.1. Most hardly moved, and a few by 1 eV or more. Those starts moved HSE06's vertical levels by 0.4 eV, and formation energies in both HSE06 and r²SCAN by 0.2, apart from two sites in Si₃N₄. Where we compared them, HSE06's gaps of such cells lay from about 1.5 eV under measured ones (SiO₂ and AlN) to about 1 over (Nb₂O₅), so whether a level near an edge is in a real film's gap isn't settled.", "check_against_measurements": "We found no measured level of an identified defect in an amorphous nitride. In HSE06, eleven vertical levels in amorphous oxides were 0.9 eV from measured absorption, photoemission and detrapping energies (root mean square), which misses our bar of 0.6, though an absorption also has the attraction that these leave out. The error in a change was 1.2 eV, against 2.1 for predicting none. HSE06's thermodynamic levels in two silicate glasses failed against redox potentials in melts: under 80% of pairs were in order, and changes were worse than predicting none. A melt compensates each charge and these cells don't, and the errors follow the defect's charge, by about 1 eV for each unit.", "warnings": [], "definitions": "A level is the Fermi level at which two relaxed charges are equal in energy, whatever barrier lies between them. A vertical level keeps the atoms of its first charge, and has no attraction between electron and hole. Each method's edges are its own highest filled and lowest empty levels of the same cell with nothing added. They can be tail states, and they and the film's own traps can lie on the miscoordinated atoms that a fast quench leaves. U is the level at which a charge gains an electron less that at which it loses one. It is given only at sites where every carrier is on or beside the defect, so its mean needn't be the difference of the mean levels. A carrier counts as spread if under about half of it lies in a sphere of 15 atoms' volume. So small a cell can't hold a shallow, hydrogen-like state. A state with no unpaired electron is spin-restricted. Each method has its own state of each charge, which is the lowest that it found, except that one with a spread carrier has to be 0.7 eV lower to count, and one with a carrier trapped elsewhere 0.5 eV. Charges that weren't tried can be lower, as the film itself can trap further carriers. A bond is any contact within 0.45 Å of the covalent radii's sum that no third atom bridges at over 80°. Formation energies have the Fermi level at the method's own valence edge, and exchange atoms with fcc Al. They leave out what the glass itself gained, where undoing the defect shows a gain. An atom's spin or share is that in its Voronoi cell.", "charges_tried": ["+3", "+2", "+1"], "site": "1 of 6", "place_angstrom": [3.21, 0.23, 7.24], "the_host_cells_atoms_by_number_of_bonds_in_r2scan": {"Al": {"3": 3, "4": 49, "5": 2}, "N": {"3": 2, "4": 51, "5": 1}}, "structure_before_relaxing_made_from_the_r2scan_host": {"lattice_angstrom": [[10.972, -0.127, -0.09], [-0.129, 10.337, -0.141], [-0.092, -0.14, 10.443]], "positions_angstrom": {"Al1": [5.47, 5.63, 4.34], "Al2": [7.01, 1.34, 4.86], "Al3": [6.74, 2.03, 1.72], "Al4": [10.19, 6.32, 4.29], "Al5": [3.84, 8.6, 9.27], "Al6": [10.75, 4.83, 9.37], "Al7": [0.8, 8.57, 9.4], "Al8": [9.38, 4.44, 1.67], "Al9": [1.65, 6.93, 5.14], "Al10": [2.84, 5.23, 2.66], "Al11": [7.05, 6.81, 0.55], "Al12": [7.99, 4.62, 7.83], "Al13": [0.64, 9.15, 3.95], "Al14": [5.4, 4.92, 1.94], "Al15": [9.89, 7.21, 7.39], "Al16": [7.62, 1.52, 7.86], "Al17": [5.3, 0.27, 7.46], "Al18": [8.82, 9.22, 3.79], "Al19": [3.38, 9.88, 4.87], "Al20": [5.1, 5.78, 8.97], "Al21": [0.51, 3.76, 3.93], "Al22": [2.85, 6.71, 0.05], "Al23": [0.71, 2.56, 0.64], "Al24": [5.67, 0.58, 10.02], "Al25": [2.01, 1.23, 3.03], "Al26": [10.78, 9.93, 0.9], "Al27": [3.81, 2.55, 0.87], "Al28": [4.61, 7.52, 6.63], "Al29": [10.83, 4.55, 6.49], "Al30": [7.0, 8.49, 8.48], "Al31": [8.34, 4.03, 4.35], "Al32": [1.98, 2.13, 6.27], "Al33": [9.34, 7.15, -0.18], "Al34": [4.79, 7.89, 2.25], "Al35": [5.08, 0.34, 2.57], "Al36": [6.36, 3.67, 9.68], "Al37": [7.57, 9.3, 1.2], "Al38": [2.52, 3.76, 8.76], "Al39": [2.58, 9.75, 1.14], "Al40": [0.64, 7.19, 1.79], "Al41": [4.37, 2.76, 3.86], "Al42": [7.81, 6.54, 2.83], "Al43": [3.14, 4.66, 5.68], "Al44": [10.6, 0.41, 8.47], "Al45": [9.1, 2.41, 10.29], "Al46": [0.74, 9.64, 6.51], "Al47": [8.67, 9.6, 6.28], "Al48": [2.26, 6.15, 7.94], "Al49": [7.73, 6.75, 5.73], "Al50": [2.4, 0.83, 9.16], "Al51": [5.85, 8.85, 4.79], "Al52": [9.99, 1.54, 5.62], "Al53": [9.47, 1.6, 2.7], "Al54": [5.18, 3.38, 6.76], "N55": [8.71, 6.1, 1.23], "N56": [3.77, 8.3, 0.71], "N57": [3.51, 0.99, 1.84], "N58": [4.13, 0.13, 9.01], "N59": [1.88, 8.89, 5.3], "N60": [8.19, 7.98, 7.05], "N61": [5.94, 7.04, 5.39], "N62": [6.19, 1.79, 6.59], "N63": [10.28, 0.98, 10.23], "N64": [6.8, 0.02, 8.61], "N65": [6.06, 4.54, 7.99], "N66": [1.33, 0.89, 7.56], "N67": [0.32, 3.02, 5.7], "N68": [9.24, 0.91, 7.22], "N69": [8.5, 4.9, 6.07], "N70": [7.76, 8.08, 10.09], "N71": [6.0, 5.39, 0.2], "N72": [1.4, 10.07, 10.19], "N73": [8.68, 7.36, 4.2], "N74": [1.93, 4.93, 4.28], "N75": [0.96, 4.72, 8.14], "N76": [0.52, 7.38, 3.55], "N77": [1.17, 9.91, 2.4], "N78": [2.24, 7.64, 8.94], "N79": [10.5, 3.85, 0.26], "N80": [7.4, 9.87, 4.85], "N81": [2.93, 1.44, 4.68], "N82": [0.0, 6.48, 6.11], "N83": [4.41, 6.22, 2.89], "N84": [2.27, 2.5, 10.09], "N85": [6.92, 4.95, 3.31], "N86": [10.84, 8.04, 0.34], "N87": [8.68, 2.14, 4.41], "N88": [3.38, 5.31, 9.24], "N89": [8.44, 2.71, 1.56], "N90": [4.63, 9.35, 6.15], "N91": [3.94, 3.73, 2.26], "N92": [9.92, 4.64, 3.47], "N93": [5.26, 7.59, 8.43], "N94": [9.4, 5.9, 8.72], "N95": [4.79, 4.11, 5.09], "N96": [5.9, 1.79, 3.42], "N97": [3.23, 3.27, 7.09], "N98": [8.01, 3.02, 8.94], "N99": [3.1, 6.41, 6.32], "N100": [10.26, 9.9, 5.0], "N101": [9.12, 10.03, 2.12], "N102": [0.51, 2.34, 2.6], "N103": [4.54, 9.26, 3.49], "N104": [6.39, 0.22, 1.23], "N105": [1.79, 5.93, 1.28], "N106": [6.67, 7.82, 2.07], "N107": [5.6, 2.51, 0.18], "N108": [10.71, 8.84, 7.85], "Al109": [3.21, 0.23, 7.24]}}, "gap_in_hse06_ev": 3.72, "gap_in_r2scan_ev": 2.96, "levels": [{"charges": "+3/+2", "above_valence_edge_in_hse06_ev": 2.56, "below_conduction_edge_in_hse06_ev": 1.17, "above_valence_edge_in_r2scan_ev": 1.88, "notes_on_hse06": ["Here a carrier lies mainly on the film's atoms beyond the defect's first neighbours at charge +2, in a trap that the film has anyway or that the defect made, or the defect has moved."]}, {"charges": "+2/+1", "above_valence_edge_in_hse06_ev": 2.92, "below_conduction_edge_in_hse06_ev": 0.81, "above_valence_edge_in_r2scan_ev": 2.38, "notes_on_hse06": ["Here a carrier lies mainly on the film's atoms beyond the defect's first neighbours at charge +2 and +1, in a trap that the film has anyway or that the defect made, or the defect has moved."]}], "states_in_hse06": [{"charge": "+3", "unpaired_electrons": 0, "lowest_of_the_charges_tried_at_fermi_levels": "below 2.56 eV", "formation_energy_in_r2scan_ev": -2.72, "correction_included_in_hse06_ev": 2.01, "bonds_of_the_added_Al": "N at 1.89, N at 1.92, N at 1.98, N at 2.02, N at 2.25 Å", "other_minima": [{"uncorrected_energy_over_this_in_hse06_ev": 0.15, "unpaired_electrons": 0}], "unpaired_electrons_tried_in_either_method": [0], "starts": {"HSE06": 2, "r²SCAN": 8}, "largest_force_ev_per_angstrom": 0.008, "relaxed_positions_of_atoms_that_moved_over_0.15_angstrom": {"Al19": [3.31, 9.93, 4.67], "Al22": [3.08, 6.47, 0.41], "Al44": [10.32, 0.25, 8.63], "Al46": [0.43, 9.68, 6.46], "Al48": [2.27, 6.31, 7.94], "N66": [1.68, 0.64, 7.45], "N78": [2.37, 8.09, 8.41], "N86": [10.97, 7.95, 0.3], "N88": [3.34, 5.5, 9.27], "N90": [4.43, 9.37, 6.18], "N105": [1.78, 5.78, 1.39], "Al109": [2.91, -0.9, 7.3]}}, {"charge": "+2", "unpaired_electrons": 1, "carriers": "some trapped elsewhere in the film", "lowest_of_the_charges_tried_at_fermi_levels": "above 2.56 eV and below 2.92 eV", "formation_energy_in_r2scan_ev": -0.84, "correction_included_in_hse06_ev": 1.19, "bonds_of_the_added_Al": "N at 1.88, N at 1.92, N at 1.96, N at 2.02, N at 2.28 Å", "atoms_with_most_spin": [{"atom": "Al29", "spin": 0.31, "from_the_added_atom_angstrom": 5.6, "bonds": "N at 1.89, N at 1.93, N at 1.95 Å"}, {"atom": "Al6", "spin": 0.17, "from_the_added_atom_angstrom": 6.0, "bonds": "N at 1.78, N at 1.81, N at 1.84 Å"}], "other_minima": [{"uncorrected_energy_over_this_in_hse06_ev": 0.18, "unpaired_electrons": 1}], "unpaired_electrons_tried_in_either_method": [1], "starts": {"HSE06": 3, "r²SCAN": 16}, "largest_force_ev_per_angstrom": 0.014, "relaxed_positions_of_atoms_that_moved_over_0.15_angstrom": {"Al5": [3.96, 8.53, 9.35], "Al6": [10.57, 4.65, 9.15], "Al10": [2.85, 5.15, 2.79], "Al19": [3.3, 9.92, 4.67], "Al22": [3.07, 6.48, 0.44], "Al29": [10.94, 4.43, 6.6], "Al44": [10.28, 0.22, 8.65], "Al46": [0.43, 9.69, 6.47], "Al48": [2.3, 6.31, 7.98], "N59": [1.83, 8.93, 5.44], "N66": [1.7, 0.63, 7.45], "N69": [8.2, 4.99, 5.96], "N75": [1.08, 4.88, 8.2], "N78": [2.38, 8.09, 8.43], "N86": [10.98, 7.96, 0.33], "N88": [3.39, 5.51, 9.31], "N90": [4.42, 9.37, 6.19], "N105": [1.8, 5.79, 1.43], "Al109": [2.9, -0.92, 7.3]}}, {"charge": "+1", "unpaired_electrons": 0, "carriers": "some trapped elsewhere in the film", "lowest_of_the_charges_tried_at_fermi_levels": "above 2.92 eV", "formation_energy_in_r2scan_ev": 1.54, "correction_included_in_hse06_ev": 0.8, "bonds_of_the_added_Al": "N at 1.88, N at 1.92, N at 1.95, N at 2.00, N at 2.32 Å", "Al_atoms_that_moved_over_1.2_angstrom_and_may_have_moved_the_defect": 1, "shortest_new_or_shortened_unbridged_contacts_between_the_films_cations": ["Al12–Al29 at 2.85 Å"], "trapped_pairs": [{"what": "a pair of electrons", "mainly_on": [{"atom": "Al29", "share": 0.23, "from_the_added_atom_angstrom": 5.7, "bonds": "N at 1.92, N at 1.97, N at 1.99, Al at 2.85 Å"}, {"atom": "Al6", "share": 0.14, "from_the_added_atom_angstrom": 6.0, "bonds": "N at 1.81, N at 1.83, N at 1.85 Å"}, {"atom": "Al12", "share": 0.12, "from_the_added_atom_angstrom": 7.3, "bonds": "N at 1.86, N at 2.04, N at 2.10, N at 2.21, Al at 2.85 Å"}]}], "other_minima": [{"uncorrected_energy_over_this_in_hse06_ev": 0.16, "unpaired_electrons": 0}, {"uncorrected_energy_over_this_in_hse06_ev": 0.42, "unpaired_electrons": 2}], "unpaired_electrons_tried_in_either_method": [0, 2], "starts": {"HSE06": 3, "r²SCAN": 21}, "largest_force_ev_per_angstrom": 0.046, "relaxed_positions_of_atoms_that_moved_over_0.15_angstrom": {"Al5": [3.96, 8.53, 9.35], "Al6": [10.52, 4.59, 9.06], "Al9": [1.57, 6.78, 5.17], "Al12": [8.22, 4.5, 7.69], "Al19": [3.29, 9.92, 4.67], "Al22": [3.08, 6.48, 0.44], "Al29": [10.88, 4.35, 6.66], "Al40": [0.61, 7.05, 1.84], "Al44": [10.25, 0.21, 8.66], "Al46": [0.41, 9.7, 6.47], "Al48": [2.29, 6.3, 7.99], "N59": [1.82, 8.94, 5.44], "N66": [1.71, 0.62, 7.45], "N67": [0.44, 2.9, 5.7], "N69": [8.08, 5.01, 5.9], "N75": [1.1, 4.89, 8.19], "N78": [2.38, 8.09, 8.43], "N86": [10.98, 7.99, 0.35], "N88": [3.4, 5.51, 9.31], "N90": [4.41, 9.38, 6.19], "N105": [1.8, 5.8, 1.44], "Al109": [2.88, -0.93, 7.28]}}]}